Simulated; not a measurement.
{"formula": "ScAu2Sn", "space_group": "Fm-3m", "property": "Bader charges", "method": {"name": "r²SCAN, with Bader's analysis of the density", "program": "our DFT code", "known_error": "In our tests on over 100 crystals, our DFT code's and VASP's mean charges of an element differed by 0.01 e in the median, and by about 0.3 e at most, in perchlorates, where our DFT code's match a calculation with all the electrons."}, "notes": ["A Bader charge is not an oxidation state: in a salt it's usually smaller, and in an alloy it also counts how the atoms share the space.", "Our own script averages the atoms' charges, and gives any maximum of the density on a bond between two like atoms of a non-metal or metalloid to those atoms.", "Electrons between the atoms, as in an electride, count as an atom's unless the density has a maximum there.", "The values leave out spin–orbit coupling."], "values": {"mean_charges_e": {"Sc": 1.65, "Au": -1.04, "Sn": 0.43}, "mean_basin_volumes_Å3": {"Sc": 11.1, "Au": 23.9, "Sn": 19.6}}, "structure": {"cell": {"a": 6.795}, "sites": [["Sc", "4a", 0, 0, 0], ["Au", "8c", 0.25, 0.25, 0.25], ["Sn", "4b", 0.5, 0.5, 0.5]], "relaxed_in": "r²SCAN", "starting_structure": "a calculated one from the Alexandria database"}, "ground_state": {"method": "r²SCAN", "program": "our DFT code", "energy_above_hull_meV_per_atom": 108, "magnetic_order": "none"}, "run_times": {"this_property": ["Our DFT code, r²SCAN single point with Bader charges (4 atoms, 14×14×14 k-mesh): 8 s on 4 vCPUs (AMD EPYC)."]}}